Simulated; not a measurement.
{"formula": "KLiTcCl6", "space_group": "P-31c", "property": "altermagnetism and spin splitting", "method": {"name": "r²SCAN+rVV10", "program": "dft", "known_error": "Its classing of a given order agreed with a second analysis for all 137 antiferromagnets in our tests, so it is as sure as the calculated order and structure."}, "notes": ["These values belong to the calculated collinear order, which may well not be the real one, and another order would have others.", "The remaining notes are on the crystal's structure and ground state.", "Without a U, the gap in r²SCAN+rVV10 of a compound with moments on an open d shell can be several times too narrow.", "r²SCAN+rVV10 can choose the wrong magnetic order, or give one to a crystal that really has none."], "structure": {"cell": {"a": 6.355, "c": 13.505}, "sites": [["K", "2b", 0, 0, 0], ["Li", "2c", "1/3", "2/3", 0.25], ["Tc", "2d", "2/3", "1/3", 0.25], ["Cl", "12i", 0.0196, 0.375, 0.6488]], "relaxed_in": "r²SCAN+rVV10", "starting_structure": "a calculated one from the Alexandria database"}, "values": {"is_altermagnet": false, "largest_spin_moment_within_a_sphere_μB": 2.07}, "ground_state": {"method": "r²SCAN+rVV10", "program": "dft", "energy_above_hull_meV_per_atom": 40, "magnetic_order": "antiferromagnetic"}, "notes_on_the_results": {"notes": ["In the calculated order, spins are opposed in 2/3 of the Tc–Tc pairs at 6.35 Å and in 2/3 at 7.68 Å. The real crystal's pattern can be another.", "It isn't an altermagnet, since a translation takes one spin's atoms to the other's, which makes the two spins' bands the same at every k-point. None of the orders that were searched is one."]}}